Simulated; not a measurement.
{"formula": "C14H10Hg2S2", "space_group": "P-1", "property": "relaxed structure and formation energy", "method": {"name": "r²SCAN+rVV10", "program": "dft", "known_error": "On molecular and organic crystals with hydrogen in our tests, none with a Hubbard U, it put 14 formation energies 0.1 eV per atom below their measured enthalpies, and made volumes 5% too small, on average. Its competing phases and elements may have used any of our builds. Put on one zero, their energies agreed within 0.13 meV per atom in nine of ten, but about one magnetic run in fifty ended in another state."}, "notes": ["The values with spin–orbit coupling rest on a further run, with no atom moved. All the others leave it out.", "The hull is built from a list of measured and predicted phases of these elements, in the same method. Most of those were relaxed by a learned potential and then loosely by DFT, which in a few left the potential's cell as it was.", "The formation energy leaves out zero-point energy, which matters with so much hydrogen.", "The cohesive energy is relative to free atoms, and not to free molecules.", "An organic compound can lie far above the hull and still keep, since its bonds change only over high barriers.", "The groups are judged by their atoms' distances, and leave out bonds to metals.", "A label such as Hg1 counts that element's sites, in the structure's order.", "Our list of phases has no other structure of this formula, so none was compared."], "caution": "Some of these results are doubtful; see the notes after them.", "values": {"formation_energy_eV_per_atom": 0.247, "energy_above_hull_meV_per_atom": 397, "cohesive_energy_eV_per_atom": 4.71, "band_gap_eV": 1.81, "gap_is_direct": false, "least_direct_gap_eV": 1.87, "density_g_per_cm3": 3.21, "volume_Å3_per_atom": 11.9, "magnetic_order": "none", "formation_energy_with_spin_orbit_eV_per_atom": 0.244, "band_gap_with_spin_orbit_eV": 1.81, "least_direct_gap_with_spin_orbit_eV": 1.87, "covalent_groups_of_non_metals_per_formula_unit": {"C12H4S2": 1, "CH3": 2}, "dimensions_of_bonding": 0, "is_polar": false, "nearest_neighbours_Å": {"C–H": 1.08, "C–C": 1.22, "C–S": 1.73, "Hg–C": 2.05}, "neighbours": {"Hg1 and Hg2": "2 C at 2.05 to 2.07 Å (174° apart) [more C from 3.08 Å]", "C1, C8, C11 and C12": "2 C at 1.38 to 1.43 Å (127 to 129° apart) and 1 S at 1.73 to 1.74 Å", "C2, C6, C10 and C14": "1 H at 1.08 Å and 2 C at 1.38 to 1.40 Å (C–C–C 113 to 114°)", "C3 and C9": "2 C (1 at 1.22 and 1 at 1.40 Å) (176 to 177° apart)", "C4 and C13": "3 H at 1.09 Å and 1 Hg at 2.07 Å", "C5 and C7": "1 C at 1.22 Å and 1 Hg at 2.05 Å (C–C–Hg 165°)", "H1, H2, H3, H4, H5, H6, H7, H8, H9 and H10": "1 C at 1.08 to 1.09 Å", "S1 and S2": "2 C at 1.73 to 1.74 Å (92° apart)"}, "shortest_distances_of_other_pairs_Å": {"Hg–Hg": 3.67}, "lowest_mixture_of_other_formulas": [{"formula": "CH4", "space_group": "I-43m", "share_of_atoms": 0.446, "formation_energy_eV_per_atom": -0.258, "structure_is_from": "the Materials Project"}, {"formula": "C", "share_of_atoms": 0.411}, {"formula": "HgS", "space_group": "P3_221", "share_of_atoms": 0.143, "formation_energy_eV_per_atom": -0.242, "structure_is_from": "the Materials Project"}], "energy_above_that_mixture_meV_per_atom": 397}, "structure": {"cell": {"a": 7.922, "b": 9.153, "c": 9.551, "alpha": 91.59, "beta": 90.12, "gamma": 74.33}, "sites": [["Hg", "2i", 0.0481, 0.2361, 0.3794], ["Hg", "2i", 0.3633, 0.9524, 0.1621], ["C", "2i", 0.0669, 0.7212, 0.0939], ["C", "2i", 0.0827, 0.7536, 0.2353], ["C", "2i", 0.0488, 0.1913, 0.0018], ["C", "2i", 0.1135, 0.5574, 0.68], ["C", "2i", 0.1561, 0.1119, 0.0797], ["C", "2i", 0.2065, 0.6391, 0.3037], ["C", "2i", 0.2026, 0.0401, 0.4598], ["C", "2i", 0.2877, 0.5177, 0.2162], ["C", "2i", 0.2866, 0.9423, 0.5369], ["C", "2i", 0.357, 0.8432, 0.7766], ["C", "2i", 0.378, 0.837, 0.6322], ["C", "2i", 0.4196, 0.3817, 0.2486], ["C", "2i", 0.4194, 0.2152, 0.7756], ["C", "2i", 0.4717, 0.7209, 0.843], ["H", "2i", -0.0051, 0.143, 0.7135], ["H", "2i", 0.1238, 0.4721, 0.5961], ["H", "2i", 0.0598, 0.5193, 0.7727], ["H", "2i", 0.2437, 0.5697, 0.7037], ["H", "2i", 0.2395, 0.6451, 0.4134], ["H", "2i", 0.2602, 0.9337, 0.8306], ["H", "2i", 0.3164, 0.233, 0.8548], ["H", "2i", 0.3713, 0.1793, 0.677], ["H", "2i", 0.4548, 0.321, 0.7613], ["H", "2i", 0.4748, 0.7053, 0.955], ["S", "2i", 0.2081, 0.5455, 0.0476], ["S", "2i", 0.4586, 0.3239, 0.4195]], "relaxed_in": "r²SCAN+rVV10", "before_relaxation": {"source": "a measured one from the Crystallography Open Database", "space_group": "P-1", "cell": {"a": 8.573, "b": 8.925, "c": 9.863, "alpha": 89.03, "beta": 88.82, "gamma": 73.14}, "sites": [["Hg", "2i", 0.0616, 0.2085, 0.4032], ["Hg", "2i", 0.3872, 0.9408, 0.1703], ["C", "2i", 0.033, 0.745, 0.0837], ["C", "2i", 0.058, 0.781, 0.214], ["C", "2i", 0.087, 0.173, 0.006], ["C", "2i", 0.093, 0.585, 0.669], ["C", "2i", 0.189, 0.096, 0.084], ["C", "2i", 0.189, 0.667, 0.277], ["C", "2i", 0.209, 0.015, 0.493], ["C", "2i", 0.264, 0.547, 0.196], ["C", "2i", 0.3, 0.916, 0.572], ["C", "2i", 0.382, 0.804, 0.795], ["C", "2i", 0.396, 0.812, 0.6653], ["C", "2i", 0.4, 0.41, 0.2247], ["C", "2i", 0.416, 0.23, 0.752], ["C", "2i", 0.491, 0.683, 0.8594], ["H", "2i", 0.004, 0.1295, 0.7427], ["H", "2i", 0.0434, 0.5027, 0.6603], ["H", "2i", 0.1157, 0.5967, 0.7623], ["H", "2i", 0.1936, 0.5602, 0.6169], ["H", "2i", 0.2207, 0.6758, 0.3651], ["H", "2i", 0.3019, 0.8782, 0.8425], ["H", "2i", 0.3423, 0.2763, 0.8247], ["H", "2i", 0.3603, 0.1838, 0.6887], ["H", "2i", 0.4535, 0.3093, 0.7066], ["H", "2i", 0.4886, 0.6664, 0.9527], ["S", "2i", 0.17, 0.5647, 0.0411], ["S", "2i", 0.4381, 0.3424, 0.3915]]}}, "measured": ["The calculation began from the structure of COD 4077059 (Wong et al., Organometallics, 2002, doi:10.1021/om020517e)."], "notes_on_the_results": {"notes": ["DFT reaches this structure both by itself and after a learned potential has taken the relaxation's first steps. No distortion of lower symmetry was looked for, except any that an order of spins or orbitals brings, so the crystal may be unstable against one.", "The crystal's relaxation moved far from the starting structure.", "Its volume ends 8% smaller and its cell's a ends 8% shorter than in the measured structure from which it began. The calculation leaves out thermal and zero-point expansion.", "The strongest bonds, judged by their lengths, form separate Hg₂C₁₄H₁₀S₂ groups, and the shortest contact between those is H–H at 2.51 Å. Between atoms other than H it is Hg–C at 3.08 Å.", "The formation energy is relative to solid Hg, graphite, H₂ molecules and orthorhombic S₈.", "No moments survive from a start with parallel spins.", "The band gap is indirect, from the zone-boundary point k = (0.5, 0, 0.5) to Γ. The least direct gap lies at Γ. Here k is in the reciprocal axes of the conventional cell.", "In our tests on crystals of molecules, so narrow a gap in r²SCAN+rVV10 was typically 25 to 40% narrower than HSE06's, which may itself be too narrow."]}, "run_times": {"relaxation_and_ground_state": ["The learned potential PET-MAD, first guess at the structure, which DFT may not use (56 atoms): 45 s on 4 vCPUs (Intel Xeon).", "r²SCAN+rVV10 single point, 3 runs (56 atoms): from 6 s (12 k-points) to 28 s (18 k-points, spin-polarised) on 16 vCPUs, summing to 52 s.", "r²SCAN+rVV10 relaxation, 5 runs (56 atoms): from 11 s (12 k-points, 2 steps) to 92 s (60 k-points, 2 steps) on 16 vCPUs, summing to 3.7 min.", "r²SCAN+rVV10 single point with band energies, 2 runs (56 atoms, 3×3×3 k-mesh): 12 s (bands at 14 k-points) and 79 s (bands at 95 k-points) on 16 vCPUs.", "r²SCAN+rVV10+SOC single point with band energies (56 atoms, 12 k-points, bands at 14 k-points): 44 s on 16 vCPUs (Intel Xeon).", "Together these used 1.9 vCPU-hours."]}}